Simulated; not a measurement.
{"formula": "NaI", "space_group": "Fm-3m", "property": "shifts of the vibrations at Γ with pressure", "method": {"name": "harmonic modes at Γ, from force constants by displacements in r²SCAN+rVV10, in cells with 2% less and more volume, with the shape and atoms relaxed", "program": "The DFT code, with our own scripts for the modes and their slopes", "known_error": "In our tests on 14 insulators without moments, half of 62 measured slopes, all under 10 cm⁻¹ per GPa, were met within 0.4, and nine in ten within 1.1."}, "notes": ["A Grüneisen parameter is −d ln ν/d ln V, and a slope is that times the frequency over the bulk modulus, both at zero pressure and 0 K.", "In our tests, two codes' Grüneisen parameters differed by up to 0.15 for lines above 170 cm⁻¹, and mostly by up to 0.4 for those from 90 to 150, and none under 90 was compared. For a line near 90 cm⁻¹ that pressure softens fast, they were −5.9 and −4.4.", "Polar modes are taken at their transverse frequencies.", "The values leave out spin–orbit coupling.", "The remaining notes are on the crystal's structure and ground state.", "The gap of a halide in r²SCAN+rVV10 is typically 25 to 35% too narrow, by our tests.", "With spin–orbit coupling a gap in r²SCAN+rVV10 is usually too narrow, so it needn't be nearer the real one than the gap without."], "values": {"highest_mode_slope_cm-1_per_GPa": 16.7, "highest_mode_gruneisen_parameter": 2.5, "least_gruneisen_parameter_of_modes_from_50_cm-1": 2.5, "modes": [{"frequency_cm-1": 126, "symmetry": "T1u", "allowed_in": "infrared", "gruneisen_parameter": 2.5, "slope_cm-1_per_GPa": 16.7, "kinetic_energy_and_motion": "Na 85%, I 15%"}], "bulk_modulus_GPa": 19}, "measured": ["The measured highest infrared-active phonon that isn't an LO mode is 115 cm⁻¹, at room temperature, by far-infrared transmission, on a film (Fuller, thesis, 1965).", "A measured frequency includes anharmonicity, which a harmonic one leaves out, and a mode that the measurement doesn't see can lie higher.", "Measured: bulk modulus 15.1 GPa (rocksalt, 293 K).", "Measured: bulk modulus 15.1 GPa (piston volume).", "Measured: bulk modulus 15 GPa (isothermal, static compression)."], "structure": {"cell": {"a": 6.396}, "sites": [["Na", "4a", 0, 0, 0], ["I", "4b", 0.5, 0.5, 0.5]], "relaxed_in": "r²SCAN+rVV10", "starting_structure": "a measured one from the Crystallography Open Database"}, "ground_state": {"method": "r²SCAN+rVV10", "program": "dft", "energy_above_hull_meV_per_atom": 0, "magnetic_order": "none"}, "notes_on_the_results": {"notes": ["A separate calculation of its harmonic spectrum, by frozen waves, found no imaginary mode at its own wavevectors."]}, "run_times": {"this_property": ["r²SCAN+rVV10 relaxation in a fixed cell, 3 runs (2 atoms, 8×8×8 k-mesh, 1 step): 5 to 6 s each on 4 vCPUs (AMD EPYC), summing to 16 s.", "r²SCAN+rVV10 finite-difference Γ-point phonons with their ground state, 3 runs (2 atoms, 5×5×5 k-mesh): 9 to 10 s each on 4 vCPUs (AMD EPYC), summing to 28 s.", "Together these used 2.9 vCPU-minutes."]}}